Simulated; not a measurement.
{"formula": "CoCO3", "space_group": "Pnma", "property": "orbital make-up of the electronic states", "method": {"name": "r²SCAN+U (U = 2.3 eV on Co), with Löwdin's projections of the states", "program": "our DFT code", "known_error": "In our tests on eleven compounds of Cr to Ni, VASP's U, which acts on other orbitals than our DFT code's, gave the d states 1 to 9 points more of the valence edge, in one made the lowest empty state another band's, and moved the d states' centre up by up to 0.4 eV and the anion's p down by up to 0.6 in the five where those were compared, while another choice of orbitals often changes a share by 10 to 60% of itself."}, "notes": ["Our DFT code projects the states on free atoms' orbitals, made orthogonal by Löwdin's method, and our own script averages over energy, so counts and shares are approximate.", "A shell's centre is the mean energy of the middle 80% of its filled states, over all its element's atoms, and its marks are the means around their 10% and 90% points. Its count includes its share of the bonds, so a formally empty shell has one too.", "What a shell has below the lowest energy that is counted, as in the 2s bands of N, O and F, is left out, so its count can be short.", "Energies are from the valence-band top, and states are counted down to −12 eV. A shell may have gaps between its marks, so its centre is a mean and needn't be a level. Weight in a distant band can pull a mark far out, and the centre too.", "The U lowers the filled states of the shell that it acts on and raises the empty ones, so these figures depend on its size.", "The shares of the highest filled and the lowest empty state are means over any states that are degenerate with them. Those within 0.3 eV can differ, since a flatter band nearby can outweigh that state.", "The rest of the states lies in shells that aren't named, such as most elements' outer s, or in no orbital, as between the atoms. Most metals' empty p shells aren't projected on, so their neighbours' counts and shares take in part of that weight.", "The remaining notes are on the crystal's structure and ground state.", "In our tests on oxides, the gap in r²SCAN with a U missed measured ones by 0.5 eV on average, and was about as often too wide as too narrow.", "r²SCAN+U can choose the wrong magnetic order, or give one to a crystal that really has none."], "caution": "The crystal's structure or ground state is in some doubt; see the notes after the results.", "values": {"filled_shells": {"Co 3d": {"electrons_per_atom": 7.2, "centre_eV": -2.41, "lower_mark_eV": -5.1, "upper_mark_eV": -0.4}, "C 2p": {"electrons_per_atom": 1.4, "centre_eV": -6.87, "lower_mark_eV": -7.9, "upper_mark_eV": -4.3}, "O 2p": {"electrons_per_atom": 4.9, "centre_eV": -4.02, "lower_mark_eV": -8.2, "upper_mark_eV": -0.8}}, "shares_within_0.3_eV_of_the_valence_band_top_percent": {"O 2p": 55, "Co 3d": 44, "the rest": 1}, "shares_within_0.3_eV_of_the_conduction_band_bottom_percent": {"Co 3d": 94, "O 2p": 4, "C 2p": 1, "the rest": 1}, "shares_of_the_highest_filled_state_percent": {"O 2p": 55, "Co 3d": 44}, "shares_of_the_lowest_empty_state_percent": {"Co 3d": 97, "O 2p": 2, "C 2p": 1, "the rest": 1}}, "structure": {"cell": {"a": 5.885, "b": 7.594, "c": 4.33}, "sites": [["Co", "4a", 0, 0, 0], ["C", "4c", 0.1312, 0.25, 0.4991], ["O", "4c", 0.0426, 0.25, 0.2304], ["O", "8d", 0.1806, 0.1033, 0.6333]], "relaxed_in": "r²SCAN+U (U = 2.3 eV on Co)", "starting_structure": "a calculated one from the Open Quantum Materials Database"}, "ground_state": {"method": "r²SCAN+U", "program": "our DFT code", "energy_above_hull_meV_per_atom": 34, "magnetic_order": "antiferromagnetic"}, "notes_on_the_results": {"notes": ["The remaining notes are on the crystal's structure and ground state.", "The crystal lies 34 meV per atom above another structure of this formula, a measured one (COD 9007713) in space group R-3c.", "The electrons with a U may settle in several states, and this is the lowest that a search found in this cell."]}, "run_times": {"this_property": ["Our DFT code, r²SCAN+U single point with density of states (20 atoms, 120 k-points, 1,040-point k-mesh for the density of states, spin-polarised): 68 s on 16 vCPUs (AMD EPYC)."]}}